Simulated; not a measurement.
{"formula": "Pt3GeSi2", "space_group": "P2_1/m", "property": "Bader charges", "method": {"name": "r²SCAN, with Bader's analysis of the density", "program": "our DFT code", "known_error": "In our tests on over 100 crystals, our DFT code's and VASP's mean charges of an element differed by 0.01 e in the median, and by about 0.3 e at most, in perchlorates, where our DFT code's match a calculation with all the electrons."}, "notes": ["Sites are numbered by element in the order of the structure's list, and are given only where an element's atoms differ by 0.05 e or more.", "A Bader charge is not an oxidation state: in a salt it's usually smaller, and in an alloy it also counts how the atoms share the space.", "Our own script averages the atoms' charges, and gives any maximum of the density on a bond between two like atoms of a non-metal or metalloid to those atoms.", "Electrons between the atoms, as in an electride, count as an atom's unless the density has a maximum there.", "The values leave out spin–orbit coupling."], "values": {"mean_charges_e": {"Pt": -1.03, "Ge": 0.57, "Si": 1.25}, "charges_of_unlike_sites_e": {"Pt1": -0.99, "Pt2": -1.29, "Pt3": -0.81, "Si1": 1.31, "Si2": 1.2}, "mean_basin_volumes_Å3": {"Pt": 19.7, "Ge": 13.7, "Si": 9.9}}, "structure": {"cell": {"a": 6.007, "b": 3.475, "c": 9.058, "beta": 101.14}, "sites": [["Pt", "2e", 0.0942, 0.25, 0.1507], ["Pt", "2e", 0.309, 0.25, 0.8266], ["Pt", "2e", 0.3182, 0.25, 0.505], ["Ge", "2e", 0.9537, 0.25, 0.6228], ["Si", "2e", 0.4938, 0.25, 0.2861], ["Si", "2e", 0.701, 0.25, 0.9633]], "relaxed_in": "r²SCAN", "starting_structure": "a calculated one from the Alexandria database"}, "ground_state": {"method": "r²SCAN", "program": "our DFT code", "energy_above_hull_meV_per_atom": 84, "magnetic_order": "none"}, "run_times": {"this_property": ["Our DFT code, r²SCAN single point with Bader charges (12 atoms, 480 k-points): 15 s on 16 vCPUs (AMD EPYC)."]}}